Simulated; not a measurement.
{"formula": "La3Pd2Ge3", "space_group": "Cmcm", "property": "electric field gradients and quadrupole couplings", "method": {"name": "r²SCAN", "program": "our DFT code", "known_error": "In our tests on 74 crystals, 83 quadrupole couplings of various elements lay typically 10% from the measured ones, and within 25% four times in five, though small ones can be far off."}, "notes": ["The gradients are for atoms at rest. Vzz is the tensor's principal value of largest size. A coupling is the size of eQVzz/h, for the isotope's tabulated quadrupole moment Q (Stone, IAEA, INDC(NDS)-0833, 2021). A site's number counts its element's sites in the structure's order.", "The gradient at Pd is what is left of large parts that cancel. In our repeats of gradients over 0.3 × 10²¹ V/m² that passed our other checks, our DFT code's and VASP's sizes differed by over a quarter at 3 of 36 sites of Pd and 12 of 55 of Pt."], "caution": "Some of these results are doubtful; see the notes after them.", "values": {"sites": {"La1": {"Vzz_1e21_V_per_m2": -7.1, "asymmetry": 0.37, "Vzz_axis": "along c (towards a neighbouring Ge)", "isotope": "139La", "quadrupole_coupling_size_MHz": 35.3, "highest_NQR_line_MHz": 7.47}, "La2": {"Vzz_1e21_V_per_m2": 4.29, "asymmetry": 0.7, "Vzz_axis": "at 51° to its shortest bond (to Ge)", "isotope": "139La", "quadrupole_coupling_size_MHz": 21.4, "highest_NQR_line_MHz": 4.35}, "Pd": {"Vzz_1e21_V_per_m2": 16.8, "asymmetry": 0.14, "isotope": "105Pd", "quadrupole_coupling_size_MHz": 268, "highest_NQR_line_MHz": 80.1}, "Ge1": {"Vzz_1e21_V_per_m2": -3.97, "asymmetry": 0.44, "isotope": "73Ge", "quadrupole_coupling_size_MHz": 18.8, "highest_NQR_line_MHz": 3.09}, "Ge2": {"Vzz_1e21_V_per_m2": 4.85, "asymmetry": 0.36, "isotope": "73Ge", "quadrupole_coupling_size_MHz": 23.0, "highest_NQR_line_MHz": 3.79}}}, "structure": {"cell": {"a": 4.383, "b": 11.16, "c": 15.781}, "sites": [["La", "4c", 0, 0.0895, 0.25], ["La", "8f", 0, 0.3637, 0.0942], ["Pd", "8f", 0, 0.3463, 0.6193], ["Ge", "4c", 0, 0.8014, 0.25], ["Ge", "8f", 0, 0.0861, 0.0496]], "relaxed_in": "r²SCAN", "starting_structure": "a guess, made by putting other elements into a known structure and scaling its cell"}, "ground_state": {"method": "r²SCAN", "program": "our DFT code", "energy_above_hull_meV_per_atom": 0, "magnetic_order": "none"}, "notes_on_the_results": {"notes": ["At Pd, Ge1 and Ge2, a coarser mesh of k-points may change the gradient by up to a quarter, or by 0.04 × 10²¹ V/m² where it is small.", "The remaining notes are on the crystal's structure and ground state.", "The crystal's relaxation moved far from the starting structure."]}, "run_times": {"this_property": ["Our DFT code, r²SCAN single point with electric field gradients, 2 runs (16 atoms): 19 s (288 k-points) and 40 s (480 k-points) on 16 vCPUs (Intel Xeon)."]}}